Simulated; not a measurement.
{"formula": "Sr3Pt8Bi", "space_group": "R3m", "property": "plasma frequency and Fermi velocity", "method": {"name": "r²SCAN", "program": "The DFT code and BoltzTraP2 26.3.1", "known_error": "In our tests on 28 metals, its plasma frequencies missed the measured ones by 13% in the median and were mostly too high, most of all in the magnets Fe and FeSn, at 1.7 and 2.6 times the measured."}, "notes": ["BoltzTraP2 interpolated the bands from 266 irreducible k-points. The sums over the Fermi surface are at 300 K, without spin–orbit coupling. The plasma frequency is Drude's, unscreened. All electrons are taken to have one mean free path λ, which isn't calculated. Correlations that make electrons heavier are left out."], "values": {"plasma_frequency_eV": 3.2, "rms_fermi_velocity_1e5_m_per_s": 3.88, "resistivity_times_mean_free_path_1e-16_ohm_m2": 19.8, "lowest_plasma_frequency_eV": 2.79, "highest_plasma_frequency_eV": 3.39, "resistivity_times_mean_free_path_along_best_axis_1e-16_ohm_m2": 18.3, "resistivity_times_mean_free_path_along_worst_axis_1e-16_ohm_m2": 23.5}, "structure": {"cell": {"a": 5.538, "c": 26.852}, "sites": [["Sr", "3a", 0, 0, 0], ["Sr", "3a", 0, 0, 0.1275], ["Sr", "3a", 0, 0, 0.5089], ["Pt", "3a", 0, 0, 0.3128], ["Pt", "3a", 0, 0, 0.8144], ["Pt", "9b", 0.1652, 0.8348, 0.3983], ["Pt", "9b", 0.1661, 0.8339, 0.8974], ["Bi", "3a", 0, 0, 0.6404]], "relaxed_in": "r²SCAN", "starting_structure": "a calculated one from the Alexandria database"}, "ground_state": {"method": "r²SCAN", "program": "dft", "energy_above_hull_meV_per_atom": 40, "magnetic_order": "none"}, "notes_on_the_results": {"notes": ["The plasma frequency is 3.39 eV in the ab plane and 2.79 along c, with a root mean square of 3.20. On their own k-mesh, these sums have 0.52 states per eV and atom at the Fermi level.", "The resistivity times λ is 18.3 × 10⁻¹⁶ Ω m² in the ab plane and 23.5 along c, with a harmonic mean of 19.8."]}, "run_times": {"this_property": ["r²SCAN single point with band energies (12 atoms, 196 k-points, bands at 42 k-points): 32 s on 4 vCPUs (AMD EPYC).", "r²SCAN single point with band energies, 4 runs (12 atoms, 196 k-points): from 17 s (bands at 98 k-points) to 47 s (bands at 320 k-points) on 16 vCPUs (AMD EPYC), summing to 2.4 min.", "BoltzTraP2, band interpolation and Boltzmann transport, 3 runs (12 atoms, 6 bands): from 3 s (42 irreducible k-points) to 4 s (266 irreducible k-points) on 4 vCPUs (AMD EPYC), summing to 11 s.", "Together these used 41 vCPU-minutes."]}}